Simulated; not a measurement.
{"formula": "Bi2Se3", "space_group": "Pnma", "property": "point defect", "of": {"defect": "Bi on Se's site", "site": ["Se", "4c", 0.2161, 0.25, 0.3027]}, "method": {"name": "HSE06 supercell at one k-point, with the atoms held where r²SCAN+rVV10 left them after a search in PBEsol, and corrected for its size", "program": "VASP 6.6.1, with our DFT code for the band gap and the permittivities, and pydefect 0.10.1 for the correction", "known_error": "This sort of defect wasn't checked systematically, but donors' levels deeper than 0.1 eV were 0.3 eV from measured ones on average, and anion vacancies' 0.5 eV."}, "notes": ["Charges from +3 to −1 were calculated, in a supercell of 60 atoms whose images lie 11.5 Å apart. There, at one mean-value k-point, away from Γ, VASP relaxed 15 defect structures with PBEsol, and then, with r²SCAN+rVV10, the best at each charge that the defect held. A relaxation stops, often at its first step in the second functional, once it is predicted to gain under 4 meV more in the first or 8 meV in the second, and that gain is counted. One that runs out of steps may have up to 50 meV left. The size correction (after Kumagai and Oba) uses a static permittivity of 19 to 109 by axis. Of three sites it is on the one that is lowest at a charge of −1, by 0.05 and 0.10 eV in PBEsol. Its other charges were started only there, and on another site its levels may differ.", "Only the nearest neighbours are listed, so longer bonds may be left out.", "The remaining notes are on the crystal's structure and ground state.", "A real form can lie above another if it is made at high pressure or temperature. DFT can also misrank two forms, as r²SCAN puts rutile above anatase, and hcp Co above bcc.", "Without spin–orbit coupling, the gap in r²SCAN+rVV10 of a compound of Pb, Bi or Po can be far wider than the real one, as it is in PbTe and Bi₂Te₃.", "With spin–orbit coupling a gap in r²SCAN+rVV10 is usually too narrow, so it needn't be nearer the real one than the gap without."], "caution": "The crystal's structure or ground state is in some doubt; see the notes after the results.", "structure": {"cell": {"a": 11.963, "b": 4.121, "c": 11.541}, "sites": [["Bi", "4c", 0.0147, 0.25, 0.171], ["Bi", "4c", 0.3449, 0.25, 0.9614], ["Se", "4c", 0.0534, 0.25, 0.633], ["Se", "4c", 0.2161, 0.25, 0.3027], ["Se", "4c", 0.3745, 0.25, 0.5531]], "relaxed_in": "r²SCAN+rVV10", "starting_structure": "a measured one from the Crystallography Open Database"}, "values": {"host_band_gap_eV": 1.53, "stable_charges": [3, 1, -1], "transition_levels": [{"charges": "+3/+1", "above_valence_band_eV": 0.74, "below_conduction_band_eV": 0.78}, {"charges": "+1/-1", "above_valence_band_eV": 0.96, "below_conduction_band_eV": 0.57}]}, "ground_state": {"method": "r²SCAN+rVV10", "program": "our DFT code", "energy_above_hull_meV_per_atom": 11, "magnetic_order": "none"}, "notes_on_the_results": {"notes": ["VASP then ran HSE06 on five of the defect's structures and on the perfect cell, with the atoms held. Those are the states that were stable in r²SCAN or might become so, and the hybrid hasn't tested any other charge. The valence-band top is the perfect cell's highest level, moved by r²SCAN's step from its k-point to the true top, and the gap of 1.5 eV is HSE06's by our DFT code. These values leave out spin–orbit coupling, which narrows the ground state's gap by 0.48 eV.", "As the Fermi level rises through the gap, the defect's charge goes from +3 to +1, then −1. (+3/+1) lies 0.74 eV above the valence-band top and 0.78 eV below the conduction-band bottom. It takes more than one electron at once (negative U), and there the charge +2 lies 0.14 eV higher. (+1/−1) lies 0.96 eV above the valence-band top and 0.57 eV below the conduction-band bottom. It takes more than one electron at once (negative U), and there the charge 0 lies 0.16 eV higher.", "Counting from the valence-band top, the study from r²SCAN+rVV10's energies, in the same gap, has (+3/+1) at 0.70 eV; (+1/−1) at 0.93 eV.", "At a charge of −1, it has 4 Bi at 3.01 to 3.43 Å and 1 Se at 3.51 Å, where Se had 4 Bi at 2.85 to 3.59 Å and 1 Se at 3.46 Å, and lies 0.3 Å off the site. At a charge of +1, it has 3 Se at 2.92 to 3.52 Å and 4 Bi at 3.01 to 3.54 Å, where Se had 4 Bi at 2.85 to 3.59 Å and 1 Se at 3.46 Å, and lies 0.5 Å off the site. At a charge of +3, it has 3 Se at 2.76 to 3.32 Å, where Se had 3 Bi at 2.85 Å and 1 Se at 3.46 Å (of which 3 Bi are now 3.39 to 4.06 Å away and 1 Se is now 4.06 Å away), and lies 1.0 Å off the site.", "The remaining notes are on the crystal's structure and ground state.", "The crystal lies 11 meV per atom above another structure of this formula, a measured one (COD 9011965) in space group R-3m.", "The ground state's band edges weren't searched for again with spin–orbit coupling, so its gap with that may be too wide."]}, "run_times": {"this_property": ["Our DFT code, r²SCAN single point (20 atoms, 20 k-points): 21 s on 4 vCPUs (AMD EPYC).", "Our DFT code, r²SCAN single point (20 atoms, 84 k-points): 16 s on 16 vCPUs (AMD EPYC).", "Our DFT code, r²SCAN single point with band energies, 4 runs (20 atoms, 20 k-points): from 13 s (bands at 22 k-points) to 20 s (bands at 55 k-points) on 16 vCPUs (AMD EPYC), summing to 68 s.", "Our DFT code, r²SCAN single point with band energies (20 atoms, 32 k-points, bands at 4 k-points): 22 s on 4 vCPUs (AMD EPYC).", "Our DFT code, HSE06 single point with band energies (20 atoms, 32 k-points, bands at 5 k-points): 4.8 min on 32 vCPUs (AMD EPYC).", "Our DFT code, r²SCAN DFPT Γ-point phonons, permittivity and Born charges with their ground state (20 atoms, 40 k-points, further k-points of its own for the field's response): 4.8 min on 16 vCPUs (AMD EPYC).", "pydefect, finite-size charge corrections, 20 runs: 2 to 3 s each on 4 vCPUs, summing to 47 s.", "Its runs, timed or not, include those on the perfect crystal, and the semilocal search for the defect's structures."]}}